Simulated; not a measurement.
{"formula": "HfF4", "space_group": "P4_2/m", "property": "dielectric response", "method": {"name": "r²SCAN perturbation theory, at 0 K", "program": "dft", "known_error": "In our tests against measurements, in r²SCAN, electronic permittivities under 5, in transition metals' compounds, were typically 10% off (4 crystals), and static ones under 20 were 4% off (85, mostly measured at room temperature)."}, "notes": ["The indices and the reflectance, at normal incidence, hold well below the gap and above the vibrations, and the polarisability is by Clausius and Mossotti's relation. A single permittivity is a mean over directions, and the single index and the reflectance follow from the mean electronic permittivity. The principal indices are listed lowest first, and the birefringence is their spread.", "Tensors have x along a and y in the plane of a and b, and a Born tensor is that of the atom at its site's listed position, with a row for each direction of the field. An element's sites are numbered in the structure's order.", "The listed frequencies are harmonic, at Γ and transverse, with each degenerate set given once. Stability away from Γ wasn't calculated.", "The values leave out spin–orbit coupling.", "The remaining notes are on the crystal's structure and ground state.", "The gap of a halide in r²SCAN is typically 25 to 35% too narrow, by our tests."], "structure": {"cell": {"a": 7.867, "c": 7.681}, "sites": [["Hf", "8k", 0.1805, 0.3174, 0.2302], ["F", "4i", 0, 0.5, 0.2986], ["F", "4j", 0.1645, 0.4615, 0], ["F", "4j", 0.2084, 0.1717, 0], ["F", "4j", 0.3182, 0.8049, 0], ["F", "8k", 0.0597, 0.7885, 0.193], ["F", "8k", 0.2967, 0.5629, 0.2873]], "relaxed_in": "r²SCAN", "starting_structure": "a calculated one from the Materials Cloud three-dimensional crystals database, as copied in the data set Massive Atomic Diversity"}, "values": {"static_permittivity": 9.58, "electronic_permittivity": 2.61, "ionic_permittivity": 6.97, "refractive_index": 1.62, "principal_refractive_indices": [1.614, 1.616, 1.616], "birefringence": 0.001, "reflectance_below_the_gap": 0.055, "electronic_polarisability_Å3_per_formula_unit": 4.95, "static_permittivity_tensor": [[9.72, 0, 0], [0, 9.72, 0], [0, 0, 9.3]], "electronic_permittivity_tensor": [[2.61, 0, 0], [0, 2.61, 0], [0, 0, 2.61]], "born_charges_e": [{"site": "Hf", "mean": 5.12, "tensor": [[5.2, -0.22, 0.03], [-0.22, 5.05, 0.13], [0.07, -0.01, 5.1]]}, {"site": "F1", "mean": -1.28, "tensor": [[-1.57, 0.9, 0], [0.81, -1.57, 0], [0, 0, -0.69]]}, {"site": "F2", "mean": -1.17, "tensor": [[-0.63, 0.05, 0], [0.05, -0.92, 0], [0, 0, -1.97]]}, {"site": "F3", "mean": -1.17, "tensor": [[-0.66, 0.09, 0], [0.08, -0.91, 0], [0, 0, -1.94]]}, {"site": "F4", "mean": -1.39, "tensor": [[-0.68, -0.02, 0], [-0.04, -0.64, 0], [0, 0, -2.85]]}, {"site": "F5", "mean": -1.3, "tensor": [[-2.39, -0.5, -0.14], [-0.51, -0.8, -0.04], [-0.19, -0.04, -0.7]]}, {"site": "F6", "mean": -1.31, "tensor": [[-0.8, -0.5, -0.05], [-0.42, -2.46, -0.13], [-0.07, -0.15, -0.67]]}], "infrared_active_frequencies_cm-1": [98, 114, 140, 143, 171, 181, 203, 206, 224, 229, 240, 245, 266, 270, 279, 285, 331, 355, 404, 407, 426, 445, 458, 473, 482, 510, 605, 643], "permittivity_that_each_adds": [0.02, 0.19, 0.61, 0.06, 0.15, 0.21, 0.13, 0.97, 1.3, 0.0, 1.06, 0.7, 0.04, 0.14, 0.04, 0.01, 0.06, 0.13, 0.03, 0.06, 0.07, 0.25, 0.22, 0.08, 0.39, 0.04, 0.01, 0.0], "other_optical_frequencies_cm-1": [62, 69, 75, 77, 114, 117, 122, 123, 141, 151, 160, 160, 179, 181, 187, 196, 198, 199, 200, 215, 226, 226, 242, 242, 247, 248, 258, 261, 262, 276, 285, 307, 328, 336, 336, 358, 359, 360, 368, 382, 384, 387, 392, 404, 411, 413, 420, 437, 440, 441, 448, 461, 468, 486, 511, 512, 572, 622, 630], "highest_polar_longitudinal_frequency_cm-1": 648}, "measured": ["Measured on HfF4 (C2/c): size of the birefringence 0.04 (at 589 nm)."], "ground_state": {"method": "r²SCAN", "program": "dft", "energy_above_hull_meV_per_atom": 0, "magnetic_order": "none"}, "notes_on_the_results": {"notes": ["Of the 6.97 that the ions add to the mean permittivity, 1.30 comes from the vibration at 224 cm⁻¹ (kinetic energy 81% F and 19% Hf), 1.06 from that at 240 cm⁻¹ (65% F and 35% Hf) and 0.97 from that at 206 cm⁻¹ (70% F and 30% Hf). The lowest vibration that adds 0.1 or more is at 114 cm⁻¹ (87% F and 13% Hf), and adds 0.19. The polar vibrations' mean frequency, weighted by what each adds and taken over inverse squares, is 214 cm⁻¹.", "The lowest optical vibration's kinetic energy is 79% Hf and 21% F, and the highest one's 99% F.", "The structure's symmetry forbids piezoelectricity."]}, "run_times": {"this_property": ["r²SCAN DFPT Γ-point phonons, permittivity and Born charges with their ground state (40 atoms, 3×3×3 k-mesh, further k-points of its own for the field's response): 2.0 min on 16 vCPUs (AMD EPYC)."]}}